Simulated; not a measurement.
{"formula": "FeAl2TeO8", "space_group": "Cmmm", "property": "lattice thermal conductivity", "of": {"temperature_K": 600}, "method": {"name": "the phonons' Boltzmann equation with three-phonon, four-phonon and isotope scattering but none by spins, and wave-like tunnelling between branches, on forces from r²SCAN+U", "program": "The DFT code, phono3py 4.13 and FourPhonon 1.3, with our own scripts for the force constants", "known_error": "In our test of r²SCAN near 300 K on 44 crystals that are bonded in three dimensions, it lay typically 13% above single crystals' measured values and 50% above polycrystals', and one in ten was off by a factor of 2. None of those was a metal or a magnet, or held hydrogen."}, "notes": ["The conductivity is a mean over directions, for the perfect lattice as it is at 0 K, whether or not that survives to this temperature.", "The force constants were fitted to the forces in 58 randomly displaced supercells, with Born charges found by perturbation theory with PBEsol+U, on the crystal as relaxed in that, with a U of 3.5 eV on Fe.", "The strongest bonds set the cubic forces' share, which says little of a loosely held atom.", "The carriers' medians are weighted by the heat that each mode carries, and that of the free path needn't be the product of the other two. These medians follow whichever modes still carry the heat, so more scattering can raise them.", "The carriers' speed along a direction is only its part that way, and the figures that name no direction are of the mean.", "Branches are counted from the lowest at each wavevector.", "The phonons' mesh has 686 wavevectors, and a listed mode's share of the heat is that of all its equivalent wavevectors together. The modes nearest Γ also stand for the longer waves that the mesh misses, so their shares, and those of the lowest frequencies, depend on the mesh.", "Tunnelling between branches is in the conductivity, and is left out of the shares of the heat and of the medians.", "The crystal is taken as perfectly ordered, and any mixing of its elements on one kind of site, as in a solid solution, would usually lower the conductivity, and greatly if their masses differ widely.", "An element's sites are numbered in the order in which the structure lists them.", "The heat capacity and the diffusivity too are the vibrations' alone.", "Wavevectors q are in the reciprocal axes of the conventional cell.", "The values leave out spin–orbit coupling.", "The remaining notes are on the crystal's structure and ground state.", "In our tests on oxides, the gap in r²SCAN with a U missed measured ones by 0.5 eV on average, and was about as often too wide as too narrow.", "r²SCAN+U can choose the wrong magnetic order, or give one to a crystal that really has none."], "structure": {"cell": {"a": 6.142, "b": 6.376, "c": 5.813}, "sites": [["Fe", "2a", 0, 0, 0], ["Al", "4l", 0, 0.5, 0.2406], ["Te", "2d", 0, 0, 0.5], ["O", "4g", 0.3005, 0, 0], ["O", "4h", 0.3105, 0, 0.5], ["O", "8n", 0, 0.1952, 0.2476]], "relaxed_in": "r²SCAN+U (U = 2.5 eV on Fe)", "starting_structure": "a calculated one from the Alexandria database"}, "values": {"conductivity_W_per_m_K": 16, "conductivity_by_axis_W_per_m_K": {"a": 17, "b": 10, "c": 22}, "isotopically_pure_conductivity_W_per_m_K": 17, "conductivity_in_100_nm_grains_W_per_m_K": 11, "conductivity_by_axis_within_one_100_nm_grain_W_per_m_K": {"a": 12, "b": 6.8, "c": 15}, "frequency_below_which_heat_is_carried_in_100_nm_grains_cm-1": {"50%": 166, "90%": 431}, "percent_of_heat_by_the_lowest_three_branches_in_100_nm_grains": 61, "lattice_thermal_diffusivity_mm2_per_s": 4.2, "isochoric_heat_capacity_MJ_per_m3_K": 3.89, "heat_carriers": {"median_free_path_nm": 26, "median_speed_km_per_s": 4.5, "median_lifetime_ps": 5.3, "percent_of_heat_capacity_that_carries_half_the_heat": 1.3}, "heat_carriers_along_the_best_direction": {"median_speed_km_per_s": 4.0, "median_lifetime_ps": 4.1, "percent_of_heat_capacity_that_carries_half_the_heat": 1.1}, "heat_carriers_along_the_worst_direction": {"median_speed_km_per_s": 3.1, "median_lifetime_ps": 5.6, "percent_of_heat_capacity_that_carries_half_the_heat": 0.5}, "frequency_below_which_heat_is_carried_cm-1": {"50%": 130, "90%": 387}, "percent_of_heat_by_frequency_cm-1": {"0 to 50": 12, "50 to 100": 24, "100 to 150": 22, "150 to 200": 15, "200 to 250": 7, "250 to 300": 5, "300 to 350": 4, "350 to 400": 4, "400 to 450": 4, "450 to 500": 2, "over 500": 3}, "percent_of_heat_by_branch": {"1": 27, "2": 22, "3": 23, "4": 3, "5": 1, "6": 2, "7 to 36": 21}, "modes_that_carry_the_most_heat": [{"branch": 3, "at": "q = (0, 0, 1/7)", "equivalent_wavevectors": 2, "frequency_cm-1": 80, "speed_km_per_s": 9.7, "lifetime_ps": 27, "percent_of_heat": 3.4}, {"branch": 1, "at": "q = (0, 1/7, 0)", "equivalent_wavevectors": 2, "frequency_cm-1": 26, "speed_km_per_s": 3.5, "lifetime_ps": 200, "percent_of_heat": 3.0}, {"branch": 1, "at": "q = (1/7, 0, 0)", "equivalent_wavevectors": 2, "frequency_cm-1": 28, "speed_km_per_s": 3.6, "lifetime_ps": 170, "percent_of_heat": 2.7}, {"branch": 3, "at": "q = (1/7, 1/7, 0)", "equivalent_wavevectors": 4, "frequency_cm-1": 88, "speed_km_per_s": 9.3, "lifetime_ps": 13, "percent_of_heat": 2.4}, {"branch": 2, "at": "q = (0, 0, 1/7)", "equivalent_wavevectors": 2, "frequency_cm-1": 44, "speed_km_per_s": 5.3, "lifetime_ps": 56, "percent_of_heat": 2.1}, {"branch": 3, "at": "q = (1/7, 1/7, 1/7)", "equivalent_wavevectors": 8, "frequency_cm-1": 117, "speed_km_per_s": 8.3, "lifetime_ps": 7.7, "percent_of_heat": 2.0}, {"branch": 1, "at": "q = (1/7, 0, 1/7)", "equivalent_wavevectors": 4, "frequency_cm-1": 53, "speed_km_per_s": 4.9, "lifetime_ps": 37, "percent_of_heat": 2.0}, {"branch": 2, "at": "q = (0, 1/7, 0)", "equivalent_wavevectors": 2, "frequency_cm-1": 41, "speed_km_per_s": 5.3, "lifetime_ps": 52, "percent_of_heat": 1.7}], "heat_capacity_weighted_anharmonic_linewidth_percent_of_frequency": 1.6, "cubic_forces_at_classical_thermal_displacements_percent_of_harmonic": 16, "four_phonon_percent_of_heat_carrying_phonons_scattering": 6, "tunnelling_percent_of_conductivity": 4}, "ground_state": {"method": "r²SCAN+U", "program": "dft", "energy_above_hull_meV_per_atom": 90, "magnetic_order": "antiferromagnetic"}, "notes_on_the_results": {"notes": ["The forces are those of the antiferromagnetic state that was calculated, at 0 K. Its spins or orbitals then have less symmetry than the crystal, so the fit averages the force constants over their domains, and misses the harmonic forces by 0.9%. Heat that the spins carry is left out, and so is their scattering of phonons. That scattering would lower the lattice's part, above all where the spins are disordered. In our test at 300 K, MnF₂, MnO and MnTe, and NiO and Fe₂O₃ with a U, came out at 0.7 to 1.4 times their measured conductivities, but Cr₂O₃ at 3.4 times.", "The conductivity would be 6% higher without four-phonon scattering, and 1% higher in the relaxation-time approximation.", "Our own correction for the longest sound waves, which phono3py's mesh samples poorly, gives 12% of the conductivity.", "The grains' walls are taken to scatter every phonon. The conductivity in grains includes 0.69 W/(m K) of tunnelling, which was calculated again with the walls' scattering added to the modes' widths. The values by axis within one grain include tunnelling.", "Tunnelling isn't calculated again for the mean values without four-phonon scattering and with one isotope of each element, but is held at 0.69 W/(m K).", "By the fitted force constants, the lowest optical mode at Γ is 162 cm⁻¹, with 100% of its kinetic energy on O (49% on O3 and 29% on O2); and the lowest mode of the waves that double the cell, at q = (0, 0, 1/2), is 127 cm⁻¹, moving the atoms mostly along b, with 67% of its kinetic energy on Te, 17% on O (11% on O3) and 15% on Al. A mode can be low because its atoms are heavy, so these shares needn't show which atom is held most loosely.", "A separate calculation of its harmonic spectrum, by frozen waves, found no imaginary mode at its own wavevectors."]}, "run_times": {"this_property": ["Drawing of randomly displaced supercells: 3 s on 4 vCPUs (AMD EPYC).", "r²SCAN+U single point, 62 runs (spin-polarised): from 17 s (72 atoms, 2×2×2 k-mesh) to 1.7 min (120 atoms, 12 k-points) on 16 vCPUs (AMD EPYC), summing to 48 min.", "PBEsol+U single point, 4 runs (24 atoms, spin-polarised): from 9 s (30 k-points, light settings) to 14 s (45 k-points) on 4 vCPUs (AMD EPYC), summing to 48 s.", "PBEsol+U single point (24 atoms, 175 k-points, spin-polarised): 13 s on 16 vCPUs (AMD EPYC).", "PBEsol+U search for the lowest filling of the orbitals, 2 runs (24 atoms, 12 k-points, spin-polarised, light settings): 6 to 39 s each on 4 vCPUs (AMD EPYC).", "PBEsol+U relaxation (24 atoms, 45 k-points, spin-polarised, 6 steps): 13 s on 16 vCPUs (AMD EPYC).", "PBEsol+U single point with band energies, 2 runs (24 atoms, 175 k-points, spin-polarised): 14 s (bands at 10 k-points) and 19 s (bands at 103 k-points) on 16 vCPUs (AMD EPYC).", "PBEsol+U DFPT permittivity and Born charges with their ground state (24 atoms, 120 k-points, further k-points of its own for the field's response, spin-polarised): 65 s on 16 vCPUs (AMD EPYC).", "phono3py and FourPhonon, phonon Boltzmann transport with three-phonon scattering and randomly sampled four-phonon processes, after a fit of force constants to given forces (12 atoms, 686 three-phonon q-points): 4.4 min on 16 vCPUs (AMD EPYC).", "Together these used 15 vCPU-hours."]}}